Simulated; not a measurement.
{"material": "amorphous SiO₂/largely crystalline HfO₂ with an oxide layer of 50% Ge and 50% V, at 3.6×10¹⁴ cations/cm²", "family": "thinner and thicker dipole layers between amorphous silica and largely crystalline hafnia", "design": {"dopant": "V", "codopant": "Ge", "share": 50, "cations": 4}, "added_cations_1e14_per_cm2": {"Ge": 1.81, "V": 1.81}, "method": "Learned potentials made this structure. NEP89 quenched the two films, and PET-MAD relaxed them, and then, with every mass set to 25 u, melted the middle of the stack at 5000 K, held it at 3200 K for 4.5 ps, cooled it to 1400 K in 9 ps and then to 100 K, and relaxed it. r²SCAN at 500 eV (PAW, Γ point, dipole correction) then relaxed it for up to 12 steps, towards 0.12 eV/Å. Atoms tagged 0 stayed where the potentials put them, and those tagged 2 moved as one body. The undoped stacks' and crystalline oxides' values were calculated beforehand in the DFT code, with the same PAW files. A threshold shift is the vacuum step of a blank, which is the same stack with a layer of HfO₂, less this stack's. The blank's layer has as many cations as this one. What HSE06 adds to the blank is taken from a blank with eight. No cell was tested for whether bonds still join the silica to the hafnia.", "check_against_measurements": "At this dose the method failed its check. With La, Al and Y, mean shifts from the blank were 0.165 V off, where predicting no shift gives 0.166, though the three came out in the measured order. From the stack with no layer, which wasn't the check's zero, they were 0.05 V off. The measured values were interpolated or scaled from other doses, and the other elements and quantities are unchecked at this one. No measured shift was compared for Ge. No measured shift was compared for V.", "limits": "There is no silicon channel, gate metal or fixed charge, and the layer was put at the interface by hand. The potentials have no explicit long-range electrostatics. PET-MAD's energies favour large dipoles more than r²SCAN's do, so it probably exaggerates differences between layers. The slab's free faces can set its gap. The melt's height is fixed by an assumed volume for each oxide, which the added thickness mostly repeats.", "note": "This is one small glass. Its step scatters from glass to glass by 0.6 to 1.2 V, depending on the layer, so only the mean of many is a prediction. A state's shares are as the DFT code divides it among the atoms, and another division would give other shares.", "zero_of_the_shifts": "The blank only adds HfO₂ to HfO₂, which should shift nothing, yet its vacuum step lies 0.21 ± 0.05 V from that of the stack with no layer, for an unknown cause. So the zero of these shifts is unsure by about that much, and those from the blank were mostly more negative than the measured ones. This layer's mean shift is negative from the blank and positive from the stack with no layer, so the calculation doesn't show which way it moves a threshold.", "threshold_shift_of_all_cells_V": {"mean": -0.14, "standard_error": 0.072, "cells": 121, "mean_from_the_stack_with_no_layer": 0.063}, "r2SCAN": {"vacuum_step_hafnia_less_silica_eV": -1.066, "slab_gap_eV": 2.052, "highest_filled_state_shares": {"O": 0.94, "Si": 0.0, "Hf": 0.06, "Ge": 0.0, "V": 0.0}, "lowest_empty_state_shares": {"O": 0.29, "Si": 0.01, "Hf": 0.01, "Ge": 0.0, "V": 0.69}, "threshold_shift_V": -0.247, "largest_force_left_eV_per_angstrom": 0.066, "dopants": {"Ge": {"effective_coordination_number": 4.45, "oxygen_bond_angstrom": 1.801, "share_of_its_oxygens_on_Si": 0.0, "share_of_its_oxygens_on_Hf": 0.88}, "V": {"effective_coordination_number": 3.83, "oxygen_bond_angstrom": 1.706, "share_of_its_oxygens_on_Si": 0.29, "share_of_its_oxygens_on_Hf": 0.57}}, "Si_O_Si_bridges": 44, "oxygens_on_one_Si": 8, "O_O_bonds": 0}, "structure_from_the_learned_potentials": {"cell_angstrom": [10.5, 10.5, 28.0], "elements": "O Si O Si O O O Si Si Si Si O O O O O O O Si O O O O O O O O Si Si O O O Si Si Si Si O O O O O Si O Si Si O O Si O O O Si Si Si O O Si O O O O O O O O O O Si Si O O Si O O O O Hf O Hf O Hf O O O O O O O Hf O O O O Hf O Hf Hf Hf Hf Hf O O O O O O O O Hf Hf O O O O O O O O Hf Hf O O Hf O Hf O O Hf O Hf O Hf O O Hf O Hf O Hf Hf O Hf O O O O O O Ge O O Ge O V O O V", "tags": "1110001101110111100011001101110100101100111100011110000000010000010000011221121111111212211212212211222212111121112221121222222221121121221211221111111111111", "positions_angstrom": [[8.264, 4.878, 12.074], [3.374, 3.354, 13.749], [6.261, 2.602, 9.506], [8.991, 2.382, 6.35], [5.299, 9.043, 7.25], [9.316, 6.219, 5.264], [3.164, 0.783, 15.375], [7.992, 0.761, 11.571], [4.609, 7.704, 7.833], [1.635, 4.202, 11.45], [5.495, 2.231, 10.891], [1.975, 0.299, 10.651], [9.418, 9.768, 7.612], [8.604, 1.682, 12.735], [6.905, 5.556, 9.516], [0.578, 5.399, 11.888], [4.305, 5.166, 9.563], [3.86, 3.095, 8.138], [1.38, 1.75, 6.709], [6.755, 5.609, 5.257], [3.001, 4.239, 12.419], [4.939, 7.593, 9.436], [10.026, 8.776, 5.264], [5.055, 3.831, 5.998], [5.852, 3.512, 11.82], [8.478, 1.252, 10.089], [8.08, 2.36, 7.704], [5.489, 6.154, 10.018], [9.539, 5.721, 11.467], [9.243, 7.264, 11.838], [10.437, 7.407, 7.462], [6.332, 0.925, 11.528], [5.292, 5.45, 5.931], [2.692, 6.386, 6.282], [2.843, 1.092, 9.506], [8.342, 5.941, 8.89], [4.257, 1.973, 13.371], [9.539, 5.492, 9.848], [0.071, 2.704, 6.623], [8.96, 0.892, 5.646], [2.022, 4.226, 9.858], [1.736, 10.21, 12.161], [0.729, 2.916, 11.744], [9.834, 8.704, 11.422], [9.948, 10.167, 6.114], [8.339, 5.241, 7.449], [8.464, 3.611, 5.431], [7.41, 1.626, 8.933], [8.649, 9.77, 11.764], [0.794, 8.895, 12.105], [0.908, 0.604, 13.215], [4.161, 2.634, 6.616], [5.199, 0.071, 7.765], [8.218, 5.172, 5.83], [0.951, 0.298, 6.111], [2.693, 2.35, 5.944], [10.4, 7.28, 5.831], [2.547, 5.174, 7.375], [3.906, 0.121, 8.743], [10.264, 8.743, 9.857], [8.208, 7.57, 8.731], [5.4, 6.366, 7.298], [3.919, 6.022, 5.247], [6.625, 0.3, 8.472], [1.715, 1.569, 8.273], [3.906, 1.957, 10.526], [4.995, 1.237, 6.638], [9.597, 8.398, 8.462], [3.162, 4.442, 8.702], [3.12, 7.67, 7.176], [1.366, 6.71, 5.43], [6.615, 4.87, 12.293], [0.15, 9.579, 19.082], [1.712, 9.744, 22.748], [1.713, 6.246, 22.753], [8.445, 6.608, 18.429], [1.862, 4.203, 18.759], [1.711, 2.744, 22.749], [9.531, 2.708, 17.525], [5.373, 2.654, 19.1], [5.425, 5.868, 15.291], [3.7, 6.718, 14.892], [4.157, 3.893, 15.124], [0.984, 6.23, 15.644], [1.9, 2.908, 14.25], [4.118, 4.496, 20.739], [8.841, 4.568, 17.088], [9.367, 4.502, 20.738], [2.863, 7.995, 22.324], [6.345, 4.971, 13.869], [5.259, 7.948, 16.796], [9.371, 7.994, 20.74], [0.943, 3.901, 16.994], [2.86, 0.995, 22.322], [6.638, 0.997, 20.936], [10.263, 6.022, 17.18], [0.277, 9.744, 21.219], [5.528, 6.246, 21.223], [3.875, 0.696, 18.682], [8.896, 8.583, 18.7], [9.364, 1.001, 20.736], [1.392, 4.496, 20.934], [9.404, 9.748, 22.687], [9.402, 2.749, 22.689], [0.681, 5.848, 18.928], [9.405, 6.246, 22.695], [5.535, 10.048, 14.679], [5.296, 1.146, 17.243], [1.59, 2.1, 16.081], [7.301, 4.976, 18.584], [6.642, 4.498, 20.933], [2.871, 2.234, 17.752], [8.305, 1.243, 17.124], [5.775, 6.122, 11.62], [4.114, 0.996, 20.739], [6.964, 6.246, 22.752], [4.154, 9.747, 22.697], [0.378, 2.787, 19.132], [4.695, 3.259, 17.185], [8.109, 0.997, 22.321], [5.645, 6.332, 19.114], [4.154, 6.244, 22.692], [8.114, 7.995, 22.323], [1.397, 7.996, 20.933], [2.86, 4.494, 22.323], [6.961, 2.748, 22.75], [6.644, 7.995, 20.935], [5.524, 2.747, 21.223], [6.963, 9.745, 22.75], [7.0, 1.161, 18.534], [0.707, 0.59, 16.97], [5.525, 9.745, 21.224], [6.124, 4.737, 16.907], [10.28, 8.109, 17.204], [0.275, 2.746, 21.22], [7.913, 3.029, 18.864], [8.112, 4.497, 22.322], [1.389, 0.995, 20.932], [10.381, 2.208, 13.386], [0.277, 6.247, 21.223], [2.845, 7.047, 17.632], [4.315, 7.859, 18.619], [4.119, 8.002, 20.742], [4.151, 2.746, 22.691], [3.608, 4.617, 17.967], [7.706, 9.965, 19.228], [6.745, 7.416, 14.817], [10.159, 2.397, 15.405], [2.38, 7.229, 15.915], [1.942, 8.92, 15.929], [7.67, 9.084, 16.693], [1.108, 9.441, 17.481], [3.203, 9.945, 12.895], [6.368, 8.762, 15.758], [2.736, 9.605, 18.381], [5.205, 9.723, 19.104], [4.109, 0.368, 14.09]]}, "structure_after_r2SCAN": {"cell_angstrom": [10.5, 10.5, 28.0], "elements": "O Si O Si O O O Si Si Si Si O O O O O O O Si O O O O O O O O Si Si O O O Si Si Si Si O O O O O Si O Si Si O O Si O O O Si Si Si O O Si O O O O O O O O O O Si Si O O Si O O O O Hf O Hf O Hf O O O O O O O Hf O O O O Hf O Hf Hf Hf Hf Hf O O O O O O O O Hf Hf O O O O O O O O Hf Hf O O Hf O Hf O O Hf O Hf O Hf O O Hf O Hf O Hf Hf O Hf O O O O O O Ge O O Ge O V O O V", "tags": "1110001101110111100011001101110100101100111100011110000000010000010000011221121111111212211212212211222212111121112221121222222221121121221211221111111111111", "positions_angstrom": [[8.198, 4.869, 12.144], [3.11, 3.462, 13.7], [6.197, 2.615, 9.468], [8.991, 2.382, 6.35], [5.299, 9.043, 7.25], [9.316, 6.219, 5.264], [2.789, 0.912, 15.348], [7.84, 0.756, 11.537], [4.609, 7.704, 7.833], [1.497, 4.289, 11.368], [5.416, 2.256, 10.851], [1.899, 0.303, 10.623], [9.418, 9.768, 7.612], [8.38, 1.694, 12.711], [6.897, 5.566, 9.51], [0.501, 5.501, 11.899], [4.306, 5.148, 9.568], [3.86, 3.095, 8.138], [1.38, 1.75, 6.709], [6.755, 5.609, 5.257], [2.846, 4.309, 12.342], [4.924, 7.588, 9.433], [10.026, 8.776, 5.264], [5.055, 3.831, 5.998], [5.797, 3.513, 11.804], [8.409, 1.292, 10.102], [8.08, 2.36, 7.704], [5.48, 6.151, 10.012], [9.442, 5.745, 11.5], [9.096, 7.282, 11.834], [10.437, 7.407, 7.462], [6.191, 0.913, 11.459], [5.292, 5.45, 5.931], [2.692, 6.386, 6.282], [2.811, 1.075, 9.497], [8.342, 5.941, 8.89], [3.991, 2.08, 13.367], [9.493, 5.476, 9.887], [0.071, 2.704, 6.623], [8.96, 0.892, 5.646], [1.961, 4.299, 9.803], [1.539, 10.3, 12.14], [0.523, 3.041, 11.606], [9.694, 8.721, 11.424], [9.948, 10.167, 6.114], [8.339, 5.241, 7.449], [8.464, 3.611, 5.431], [7.37, 1.65, 8.923], [8.482, 9.765, 11.711], [0.616, 8.973, 12.156], [0.68, 0.78, 13.079], [4.161, 2.634, 6.616], [5.199, 0.071, 7.765], [8.218, 5.172, 5.83], [0.951, 0.298, 6.111], [2.693, 2.35, 5.944], [10.4, 7.28, 5.831], [2.547, 5.174, 7.375], [3.906, 0.121, 8.743], [10.216, 8.733, 9.881], [8.208, 7.57, 8.731], [5.4, 6.366, 7.298], [3.919, 6.022, 5.247], [6.625, 0.3, 8.472], [1.715, 1.569, 8.273], [3.824, 1.99, 10.501], [4.995, 1.237, 6.638], [9.597, 8.398, 8.462], [3.162, 4.442, 8.702], [3.12, 7.67, 7.176], [1.366, 6.71, 5.43], [6.526, 4.872, 12.331], [-0.294, 9.73, 18.917], [1.205, 9.895, 22.601], [1.206, 6.397, 22.605], [8.035, 6.759, 18.293], [1.409, 4.35, 18.654], [1.203, 2.894, 22.601], [9.066, 2.87, 17.368], [4.912, 2.805, 18.982], [5.085, 5.996, 15.166], [3.358, 6.848, 14.737], [3.86, 4.07, 15.034], [0.606, 6.347, 15.469], [1.619, 3.053, 14.179], [3.61, 4.647, 20.592], [8.392, 4.733, 16.942], [8.859, 4.653, 20.59], [2.355, 8.146, 22.177], [6.17, 5.007, 13.883], [4.944, 8.021, 16.665], [8.863, 8.145, 20.592], [0.488, 4.082, 16.885], [2.352, 1.145, 22.174], [6.13, 1.148, 20.788], [9.865, 6.15, 17.002], [-0.231, 9.895, 21.072], [5.02, 6.397, 21.076], [3.419, 0.847, 18.528], [8.469, 8.735, 18.523], [8.856, 1.152, 20.589], [0.885, 4.647, 20.787], [8.896, 9.899, 22.54], [8.894, 2.899, 22.541], [0.256, 6.011, 18.773], [8.898, 6.397, 22.547], [5.231, 10.2, 14.682], [4.859, 1.325, 17.117], [1.17, 2.26, 15.994], [6.896, 5.147, 18.484], [6.134, 4.648, 20.786], [2.423, 2.413, 17.653], [7.858, 1.382, 16.981], [5.743, 6.133, 11.614], [3.606, 1.146, 20.591], [6.457, 6.396, 22.604], [3.647, 9.898, 22.549], [-0.102, 2.934, 18.984], [4.28, 3.453, 17.107], [7.601, 1.147, 22.173], [5.204, 6.487, 18.984], [3.647, 6.394, 22.545], [7.606, 8.146, 22.176], [0.89, 8.146, 20.785], [2.352, 4.644, 22.175], [6.453, 2.899, 22.602], [6.137, 8.145, 20.787], [5.016, 2.898, 21.075], [6.456, 9.895, 22.602], [6.559, 1.298, 18.398], [0.289, 0.714, 16.792], [5.018, 9.896, 21.076], [5.699, 4.925, 16.826], [9.9, 8.222, 17.044], [-0.233, 2.897, 21.072], [7.461, 3.178, 18.708], [7.604, 4.647, 22.175], [0.881, 1.146, 20.785], [10.123, 2.373, 13.248], [-0.231, 6.398, 21.076], [2.476, 7.213, 17.422], [3.9, 8.012, 18.457], [3.612, 8.152, 20.594], [3.643, 2.896, 22.544], [3.143, 4.786, 17.837], [7.261, 10.091, 19.072], [6.393, 7.539, 14.641], [9.796, 2.578, 15.243], [1.992, 7.368, 15.708], [1.529, 9.054, 15.724], [7.367, 9.165, 16.552], [0.688, 9.56, 17.295], [2.967, 10.031, 12.934], [6.048, 8.853, 15.636], [2.302, 9.747, 18.196], [4.753, 9.888, 18.954], [3.798, 0.506, 14.117]]}, "run_times": ["melt and quench of 2 cells with the learned potential PET-MAD, 64 runs (157 atoms): 1,964 to 4,456 s each on 4 vCPUs (AMD EPYC, Intel Xeon).", "r²SCAN relaxation, 128 runs (157 atoms): 90 to 927 s each on 16 vCPUs (AMD EPYC, Intel Xeon).", "HSE06 single point, 4 runs (157 atoms): 409 to 701 s each on 16 vCPUs (AMD EPYC)."]}